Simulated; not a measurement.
{"defect": "interstitial O", "place": "5.4 Å into the amorphous SiO₂ from interface 2, β-Ga₂O₃(-201) over amorphous SiO₂", "stack": "amorphous SiO₂ on β-Ga₂O₃(-201)", "series": ["interstitial O in a stack of amorphous SiO₂ on β-Ga₂O₃(-201), by its depth at interface 2, β-Ga₂O₃(-201) over amorphous SiO₂"], "model": "The clean cell has 249 atoms and is 10.6 × 10.6 Å in the plane. It repeats 14 Å of β-Ga₂O₃ and 13 Å of amorphous SiO₂, with no vacuum. The periodic stack has 14 Å of β-Ga₂O₃(-201), at its own lattice, and 13 Å of amorphous SiO₂, with two abrupt interfaces and no hydrogen. The glass was melted and quenched between the crystal's faces, with springs to keep the crystal whole, on the learned potential NEP89, and then annealed on the learned potential PET-MAD, while a restraint kept the layers from polarising along the normal. This one was chosen from 8 that r²SCAN relaxed, by their energies, gaps, built-in fields and odd coordinations. r²SCAN aged it by keeping whichever of 210 local disturbances lowered it, and relaxed its atoms and its period. In r²SCAN its highest filled orbital is a tail state, mostly on one O atom. It is one model of many possible local structures. In HSE06 the clean stack has filled states on O up to 0.4 eV over the crystal's valence edge, which can take a hole from a defect.", "method": "Plane-wave PAW DFT in our DFT code, with waves that fade out about a cutoff of 510 eV and end at 561, the one k-point (¼, ¼, ¼) and 0.01 eV of Gaussian smearing. The meta-GGA r²SCAN and the screened hybrid HSE06 each relaxed all the atoms, at a fixed lattice. The learned potential PET-MAD, which knows no charge, relaxed 108 starts near this site and proposed 28 forms. Rough neutral single points, and then the relaxed states' orbitals, suggested which charges could be stable with the Fermi level between about -0.5 and 5.8 eV on HSE06's scale below. No charge past ±4 was tried, nor past ±2 in a cell that differs from the clean one only by an O atom or an added H. r²SCAN relaxed the likeliest forms, and some that were built by rule, with the charge +1, 0, −1 or −2. In each charge that it held, it also relaxed any new form among the lowest two that another learned potential found from those forms and 32 or more distortions. That search had two rounds, whose starts and forms are counted together, repeats included. The second had more and other distortions, and handed up to twice as many forms to r²SCAN. In the end, in the model of the images, one Gaussian and its dipole were replaced, unless that gave a lower energy, by three Gaussian charges of either sign, at the defect's centre and 4 Å above and below it, which add up to its own and are fitted to the far atoms' potential. The forms were then ranked again. HSE06 relaxed the lowest of them and further starts, with the charge +1, 0, −1 or −2. Each charge's lowest state was then solved again, in every functional, with a free spin and a search for lower electronic states. A charge counts only if it stays at the defect. Its periodic images are removed by this study's own solution of Komsa and Pasquarello's model, with a Gaussian charge and a fitted dipole between layers of calculated permittivity, lined up at the far atoms. As a check, HSE06 relaxed each state again in a cell of twice the area, without that search. A layer's band edges are calculated apart, in the same functional on a k-mesh, and lined up by the potential at its inner atoms. They are the bulk material's, and lack a thin layer's confinement, though a monolayer's are those of the lone sheet. A crystal's have r²SCAN's shift from spin–orbit coupling, which nothing else has, and a glass's lie in the tails of its bands. No energy has vibrations or temperature.", "known_errors": "Against 10 measured levels of dangling bonds at Si and SiC under SiO₂, HSE06 was 0.58 eV off on average (28% of the gap). That failed our check, as it did no better between like cases than predicting no change. On Si its +1/0 levels were on average 0.31 eV too low (28%), and its 0/−1 levels 0.13 eV too high (12%). On SiC those of a C adatom over a second-layer C, which may not be the measured centre, were 2.01 eV too high (62%). Against 46 measured levels of main-group defects in bulk crystals, placed in the middle of such stacks' channels, HSE06 gave a value for 43, and was 0.13 eV off on average (7% of the gap). That missed our marks, but beat predicting no change between like cases. Against 24 measured levels of transition metals placed likewise, HSE06 was 0.18 eV off on average (13% of the gap). That passed our check. Against 9 measured levels in insulators, which are less surely assigned, HSE06 gave a value for 7, and was 0.54 eV off on average (8% of the insulator's calculated gap), mostly too low. That missed our marks, but beat predicting no change between like cases. Against 36 measured valence offsets at insulators, HSE06 was 0.73 eV off on average (36% of their size), mostly too low. That missed our marks, but beat predicting no change between like cases. HSE06's isotropic hyperfine couplings were a median of 22% from 9 measured ones. That missed our marks, but beat predicting no change between like cases. This stack's HSE06 barrier for holes from β-Ga₂O₃ into amorphous SiO₂, as a mean over its interfaces, is 0.39 eV (39%) under the median of 3 laboratories' measurements, which span 0.8 eV. A 4×4 k-mesh moved r²SCAN's formation energies of seven defects by up to 0.03 eV (about 1%) in a stack on Si that is 12 Å wide, and a Si vacancy's by 0.18 eV (about 5%) in one of 11 Å. The search for forms had one round unless the method says two, and it can miss a lower one, above all in a glass. After one round, a harder search put some charge over 0.1 eV lower in r²SCAN in 18 of 70 random defects, by 0.55 eV on average (19% of those formation energies) and up to 1.3. After two, a third round did so in 8 of 50 others, by 0.47 eV on average (23% of those formation energies) and up to 1.0. A state with fewer than two unpaired electrons had our DFT code's light search for lower electronic states, and its standard one lowered none of 180 such states. In 139 defects, VASP's r²SCAN levels on the same structures differed by 0.02 eV on average (0.8% of the first layer's HSE06 gap).", "notes": ["In HSE06 these atoms have left their sites in the clean stack, by up to 2.0 Å: in charge −1 and −2, O210. The energies and levels of such a charge include that rearrangement.", "In HSE06's charge 0 and −2 the added atom has pushed one of the stack's own over 2 Å away. The place given is the added atom's, and the trap may lie several Å from it.", "A cell of twice the area moves HSE06's energy of charge −1 by -0.20 eV and −2 by -0.18 eV, so the values aren't converged to better than that.", "In a cell of twice the area, charge −1 relaxed to other bonds, which is part of its change there.", "The defect may have further levels in its own layer's wider gap, since a charge whose orbital lies in the bands of β-Ga₂O₃ can't be kept on it here.", "In charge −1 it lies 6.2 Å into the amorphous SiO₂ from interface 1, β-Ga₂O₃(-201) under amorphous SiO₂.", "In charge −2 it lies 6.4 Å into the amorphous SiO₂ from interface 1, β-Ga₂O₃(-201) under amorphous SiO₂."], "conventions": "Edges, levels and orbitals count from each functional's own valence edge of β-Ga₂O₃, where that layer comes nearest to the defect. A formation energy has the Fermi level there, and exchanges atoms with O₂ molecules. Atoms keep their numbers in the clean stack. The near atoms' places count from the defect's centre, with z across the layers. Each is at its periodic image nearest that, so a bond may cross the cell's edge. An IAO charge is an atom's charge in our DFT code's intrinsic atomic orbitals. A distortion includes any shift of whole layers against each other, which so small a cell can exaggerate.", "band_edges_eV": {"HSE06": {"β-Ga₂O₃": {"valence": 0.0, "conduction": 4.19}, "amorphous SiO₂": {"valence": -0.52, "conduction": 6.95}}, "HISS": {"β-Ga₂O₃": {"valence": 0.0, "conduction": 5.35}, "amorphous SiO₂": {"valence": -0.54, "conduction": 8.0}}, "TASK": {"β-Ga₂O₃": {"valence": 0.0, "conduction": 4.22}, "amorphous SiO₂": {"valence": -0.59, "conduction": 7.9}}, "r²SCAN": {"β-Ga₂O₃": {"valence": 0.0, "conduction": 3.02}, "amorphous SiO₂": {"valence": -0.51, "conduction": 5.85}}, "G₀W₀ from HSE06, in the bulk crystal, on HSE06's scale, with no like correction to the defect's levels": {"known_error": "G₀W₀'s edges aren't shown to be better than the hybrids'. It has no vertex terms or vibrations, its gap of Si is 1.41 eV, or 26% over the 1.12 measured at room temperature, and a start from r²SCAN made seven crystals' gaps 6 to 15% narrower.", "β-Ga₂O₃": {"valence": -1.09, "conduction": 4.38}}}, "lowest held charges as the Fermi level rises through the gap of β-Ga₂O₃": {"HSE06": ["0", "−2"], "HISS": ["0", "−2"], "TASK": ["0", "−1", "−2"], "r²SCAN": ["0", "−1", "−2"]}, "charge_transition_levels": [{"charges": "0/−1", "eV": {"HSE06": 3.12, "HISS": 3.8, "TASK": 2.19, "r²SCAN": 1.91}, "against β-Ga₂O₃": {"in the gap": ["HSE06", "HISS", "TASK", "r²SCAN"]}, "in_HSE06": {"both_charges_can_be_the_lowest": false, "mass_weighted_distortion_angstrom_root_u": 22.7, "note": "The two charges differ in their bonds, so the distortion and any relaxation energy include that rebonding, which may have a barrier.", "from the edges of β-Ga₂O₃, eV": {"over_valence": 3.12, "under_conduction": 1.07}, "from the edges of amorphous SiO₂, eV": {"over_valence": 3.65, "under_conduction": 3.83}, "eV in a cell of twice the area": 2.93}}, {"charges": "0/−2", "eV": {"HSE06": 2.91, "HISS": 3.49, "TASK": 2.19, "r²SCAN": 1.95}, "against β-Ga₂O₃": {"in the gap": ["HSE06", "HISS", "TASK", "r²SCAN"]}, "in_HSE06": {"both_charges_can_be_the_lowest": true, "mass_weighted_distortion_angstrom_root_u": 17.4, "note": "The two charges differ in their bonds, so the distortion and any relaxation energy include that rebonding, which may have a barrier.", "from the edges of β-Ga₂O₃, eV": {"over_valence": 2.91, "under_conduction": 1.28}, "from the edges of amorphous SiO₂, eV": {"over_valence": 3.44, "under_conduction": 4.04}, "eV in a cell of twice the area": 2.83}}, {"charges": "−1/−2", "eV": {"HSE06": 2.7, "HISS": 3.18, "TASK": 2.19, "r²SCAN": 1.99}, "against β-Ga₂O₃": {"in the gap": ["HSE06", "HISS", "TASK", "r²SCAN"]}, "in_HSE06": {"both_charges_can_be_the_lowest": false, "mass_weighted_distortion_angstrom_root_u": 14.7, "note": "The two charges differ in their bonds, so the distortion and any relaxation energy include that rebonding, which may have a barrier.", "from the edges of β-Ga₂O₃, eV": {"over_valence": 2.7, "under_conduction": 1.49}, "from the edges of amorphous SiO₂, eV": {"over_valence": 3.23, "under_conduction": 4.25}, "eV in a cell of twice the area": 2.73}}], "U = E(q+1) + E(q−1) − 2E(q), in eV, by q": {"−1": {"HSE06": -0.42, "HISS": -0.63, "TASK": 0.01, "r²SCAN": 0.08}}, "charge_states": [{"charge": "0", "formation_energy_eV": {"HSE06": 0.52, "HISS": 0.5, "r²SCAN": 0.45}, "in_HSE06": {"net_spin_moment_mu_B": 0, "atoms": [{"atom": "O250", "bonds_angstrom": {"Si161": 1.634, "Si167": 1.641}, "bond_angles_degrees": [120.4], "iao_charge": -0.91}, {"atom": "Si161", "bonds_angstrom": {"O208": 1.603, "O191": 1.604, "O250": 1.634, "O210": 1.657}, "bond_angles_degrees": [105.4, 107.2, 107.9, 108.3, 112.9, 114.9], "iao_charge": 1.83, "iao_charge_in_the_clean_stack": 1.83}, {"atom": "O193", "bonds_angstrom": {"O210": 1.448, "Si178": 1.684}, "bond_angles_degrees": [117.0], "iao_charge": -0.48, "iao_charge_in_the_clean_stack": -0.9}, {"atom": "Si167", "bonds_angstrom": {"O204": 1.595, "O212": 1.602, "O239": 1.617, "O250": 1.641}, "bond_angles_degrees": [106.9, 108.4, 109.3, 109.3, 109.5, 113.2], "iao_charge": 1.84, "iao_charge_in_the_clean_stack": 1.84}, {"atom": "O210", "bonds_angstrom": {"O193": 1.448, "Si161": 1.657}, "bond_angles_degrees": [106.7], "iao_charge": -0.47, "iao_charge_in_the_clean_stack": -0.91}], "new_bonds_angstrom": {"Si161–O250": 1.63, "Si167–O250": 1.64, "O193–O210": 1.45}, "broken_bonds_angstrom": {"Si161–O193": 2.5, "Si167–O210": 4.3}, "largest_move_of_a_host_atom_angstrom": {"within 5 Å": 2.54, "beyond": 0.72}, "included_correction_for_periodic_images_eV": 0.0, "near_atoms_angstrom": {"O250": [0.0, 0.0, 0.0], "Si161": [-1.16, -0.55, 1.01], "Si167": [1.12, 1.07, 0.53], "O208": [-0.37, -1.13, 2.28], "O191": [-2.04, 0.7, 1.5], "O204": [0.46, 2.52, 0.63], "O239": [1.56, 0.65, 2.03], "O212": [2.42, 1.15, -0.41], "O210": [-2.2, -1.65, 0.34], "O202": [-0.91, -0.91, -2.51], "Si163": [0.97, -0.52, 2.96], "Si166": [0.3, -0.25, -3.39], "O190": [1.85, -0.21, -2.86], "O201": [-1.63, 3.17, -0.73], "Si179": [-0.81, 3.5, 0.62], "O219": [-0.17, 1.27, -3.49], "O194": [0.93, -3.54, 1.24], "O193": [-3.09, -2.09, 1.4], "Si178": [-4.73, -1.77, 1.21]}}, "change of HSE06's formation energy in a cell of twice the area, eV": -0.01, "higher_forms_without_the_electronic_search": {"r²SCAN": [{"eV_higher": 0.28, "net_spin_moment_mu_B": 0, "new_bonds_angstrom": {"Si167–O250": 1.68, "O210–O250": 1.46}, "broken_bonds_angstrom": {"Si167–O210": 2.75}}, {"eV_higher": 1.06, "net_spin_moment_mu_B": 0, "new_bonds_angstrom": {"Si161–O250": 1.65, "Si167–O250": 1.64, "Si175–O210": 1.63, "O202–O210": 1.46}, "broken_bonds_angstrom": {"Si161–O210": 3.14, "Si167–O210": 3.81, "Si175–O202": 2.54}}, {"eV_higher": 1.12, "net_spin_moment_mu_B": 2, "new_bonds_angstrom": {"Ga56–O245": 2.1, "Si166–O250": 1.63, "Si167–O250": 1.63, "Si175–O210": 1.61}, "broken_bonds_angstrom": {"Ga56–O102": 2.66, "Ga59–O220": 3.01, "Si166–O202": 2.87, "Si167–O210": 3.35, "Si175–O225": 2.73}}, {"eV_higher": 1.18, "net_spin_moment_mu_B": 0, "new_bonds_angstrom": {"Si167–O250": 1.66, "O212–O250": 1.48}, "broken_bonds_angstrom": {"Si167–O212": 2.29}}, {"eV_higher": 1.25, "net_spin_moment_mu_B": 2, "new_bonds_angstrom": {"Ga56–O245": 2.08, "Ga59–O104": 2.12, "Si166–O250": 1.66, "Si167–O250": 1.6}, "broken_bonds_angstrom": {"Ga56–O102": 2.8, "Ga59–O220": 3.71, "Si167–O210": 3.92}}, {"eV_higher": 2.8, "net_spin_moment_mu_B": 0, "new_bonds_angstrom": {"Si170–O250": 1.76, "O231–O250": 1.52}}]}}, {"charge": "−1", "formation_energy_eV": {"HSE06": 3.64, "HISS": 4.31, "r²SCAN": 2.35}, "in_HSE06": {"net_spin_moment_mu_B": 1, "atoms": [{"atom": "O250", "bonds_angstrom": {"Si167": 1.624, "Si166": 1.636}, "bond_angles_degrees": [132.0], "iao_charge": -0.91}, {"atom": "O202", "bonds_angstrom": {"Si175": 1.596}, "iao_charge": -0.69, "iao_charge_in_the_clean_stack": -0.9}, {"atom": "O225", "bonds_angstrom": {"Si180": 1.569}, "iao_charge": -0.81, "iao_charge_in_the_clean_stack": -0.93}, {"atom": "Ga56", "bonds_angstrom": {"O135": 1.789, "O144": 1.823, "O142": 1.836, "O245": 1.993}, "bond_angles_degrees": [99.6, 100.8, 106.2, 111.8, 115.2, 119.8], "iao_charge": 1.14, "iao_charge_in_the_clean_stack": 1.15}, {"atom": "O102", "bonds_angstrom": {"Ga41": 1.874, "Ga46": 1.937, "Ga47": 1.97}, "bond_angles_degrees": [107.1, 123.6, 127.3], "iao_charge": -0.76, "iao_charge_in_the_clean_stack": -0.74}, {"atom": "Ga59", "bonds_angstrom": {"O149": 1.77, "O141": 1.813, "O137": 1.828, "O224": 2.178}, "bond_angles_degrees": [80.8, 88.7, 105.4, 109.2, 129.8, 147.4], "iao_charge": 1.17, "iao_charge_in_the_clean_stack": 1.16}, {"atom": "O220", "bonds_angstrom": {"Si174": 1.625, "Si182": 1.628}, "bond_angles_degrees": [142.4], "iao_charge": -0.91, "iao_charge_in_the_clean_stack": -0.84}, {"atom": "Si166", "bonds_angstrom": {"O219": 1.595, "O196": 1.62, "O190": 1.631, "O250": 1.636}, "bond_angles_degrees": [103.9, 104.8, 107.3, 108.1, 111.5, 120.2], "iao_charge": 1.82, "iao_charge_in_the_clean_stack": 1.82}], "new_bonds_angstrom": {"Ga56–O245": 1.99, "Si166–O250": 1.64, "Si167–O250": 1.62, "Si175–O210": 1.64}, "broken_bonds_angstrom": {"Ga56–O102": 2.88, "Ga59–O220": 2.85, "Si166–O202": 2.73, "Si167–O210": 3.37, "Si175–O225": 2.57}, "largest_move_of_a_host_atom_angstrom": {"within 5 Å": 1.85, "beyond": 1.01}, "hirshfeld_spins": {"O202": 0.56, "O225": 0.36}, "hyperfine_couplings_MHz": [{"atom": "O202", "isotope": "O-17", "isotropic": -68.6, "principal_values": [-264.0, 28.2, 30.0]}, {"atom": "O225", "isotope": "O-17", "isotropic": -85.1, "principal_values": [-210.3, -23.2, -21.9]}, {"atom": "Si175", "isotope": "Si-29", "isotropic": 32.2, "principal_values": [30.9, 31.4, 34.2]}, {"atom": "Si180", "isotope": "Si-29", "isotropic": 23.0, "principal_values": [20.0, 23.1, 26.1]}], "localised_orbitals": [{"eV": 4.87, "spin": "down", "filling": 0.0, "share_on_the_near_atoms": 0.59, "largest_shares": {"O202": 0.52, "O225": 0.33}}], "included_correction_for_periodic_images_eV": 0.16, "near_atoms_angstrom": {"Si167": [1.08, 0.76, -0.08], "O204": [-0.25, 1.59, 0.18], "O250": [0.95, -0.2, -1.39], "O239": [1.33, -0.03, 1.3], "O210": [-1.63, -1.21, -0.45], "Si161": [-2.05, -1.13, 1.09], "O208": [-0.75, -1.55, 1.96], "Si163": [0.63, -0.87, 2.48], "O191": [-2.37, 0.38, 1.58], "O212": [2.25, 1.85, -0.31], "Si166": [0.99, 0.13, -2.99], "Si179": [-0.85, 3.05, 0.47], "Si175": [-2.48, -1.1, -1.85], "O202": [-1.73, -0.14, -2.88], "O219": [0.19, 1.49, -3.24], "O201": [-1.66, 3.42, -0.83], "O190": [2.56, 0.42, -3.33], "O196": [0.56, -1.0, -4.07], "O194": [0.74, -4.05, 1.29], "O225": [-3.45, -0.51, -4.16], "Si180": [-2.83, 0.09, -5.47], "Si174": [1.13, 4.27, -5.19], "O245": [-4.09, 1.03, -6.31], "O220": [-0.27, -5.17, -5.61], "Si182": [-1.87, -4.87, -5.68], "O224": [-1.72, -3.64, -6.79], "O149": [0.16, -2.98, -8.72], "Ga56": [-4.45, 1.5, -8.22], "O144": [4.4, 0.94, -8.35], "Ga59": [-0.56, -4.56, -8.38], "O135": [-3.33, 0.38, -9.05], "O142": [-4.04, 3.28, -8.39], "O137": [0.95, 4.71, -8.86], "O141": [-2.2, -5.21, -8.8], "Ga47": [3.32, 2.07, -9.73], "Ga46": [-5.03, 4.29, -9.76], "O102": [5.0, 2.64, -10.61], "Ga41": [-4.47, 1.6, -11.69]}}, "change of HSE06's formation energy in a cell of twice the area, eV": -0.2, "higher_forms_without_the_electronic_search": {"HSE06": [{"eV_higher": 0.3, "net_spin_moment_mu_B": 1, "new_bonds_angstrom": {"Ga56–O245": 1.94, "Si166–O250": 1.66, "Si167–O250": 1.59, "Si175–O210": 1.62}, "broken_bonds_angstrom": {"Ga56–O102": 2.85, "Si167–O210": 3.73, "Si175–O225": 3.3}}], "r²SCAN": [{"eV_higher": 0.35, "net_spin_moment_mu_B": 1, "new_bonds_angstrom": {"Ga56–O245": 2.05, "Si166–O250": 1.71, "Si167–O250": 1.59}, "broken_bonds_angstrom": {"Ga56–O102": 2.88, "Si167–O210": 3.63}}]}}, {"charge": "−2", "formation_energy_eV": {"HSE06": 6.34, "HISS": 7.49, "r²SCAN": 4.34}, "in_HSE06": {"net_spin_moment_mu_B": 0, "atoms": [{"atom": "O250", "bonds_angstrom": {"Si167": 1.569, "Si166": 1.743}, "bond_angles_degrees": [147.8], "iao_charge": -0.93}, {"atom": "Ga56", "bonds_angstrom": {"O135": 1.8, "O144": 1.829, "O142": 1.841, "O245": 1.914}, "bond_angles_degrees": [98.4, 103.7, 110.4, 110.5, 112.1, 119.7], "iao_charge": 1.15, "iao_charge_in_the_clean_stack": 1.15}, {"atom": "O102", "bonds_angstrom": {"Ga41": 1.862, "Ga46": 1.943, "Ga47": 1.983}, "bond_angles_degrees": [107.0, 123.6, 126.6], "iao_charge": -0.77, "iao_charge_in_the_clean_stack": -0.74}, {"atom": "Si167", "bonds_angstrom": {"O250": 1.569, "O212": 1.604, "O204": 1.615, "O239": 1.621}, "bond_angles_degrees": [101.0, 105.3, 107.1, 112.3, 114.9, 115.2], "iao_charge": 1.84, "iao_charge_in_the_clean_stack": 1.84}, {"atom": "O210", "bonds_angstrom": {"Si161": 1.582, "Si175": 1.632}, "bond_angles_degrees": [140.9], "iao_charge": -0.92, "iao_charge_in_the_clean_stack": -0.91}, {"atom": "Si175", "bonds_angstrom": {"O202": 1.565, "O213": 1.605, "O221": 1.614, "O210": 1.632}, "bond_angles_degrees": [104.4, 104.9, 108.1, 109.4, 111.6, 117.7], "iao_charge": 1.85, "iao_charge_in_the_clean_stack": 1.84}, {"atom": "O225", "bonds_angstrom": {"Si180": 1.52}, "iao_charge": -1.02, "iao_charge_in_the_clean_stack": -0.93}], "new_bonds_angstrom": {"Ga56–O245": 1.91, "Si166–O250": 1.74, "Si167–O250": 1.57, "Si175–O210": 1.63}, "broken_bonds_angstrom": {"Ga56–O102": 2.92, "Si167–O210": 3.71, "Si175–O225": 3.2}, "largest_move_of_a_host_atom_angstrom": {"within 5 Å": 2.01, "beyond": 1.13}, "localised_orbitals": [{"eV": 1.42, "spin": "both", "filling": 1.0, "share_on_the_near_atoms": 0.83, "largest_shares": {"O250": 0.3, "O190": 0.22, "O219": 0.12, "O196": 0.09}}], "included_correction_for_periodic_images_eV": 0.78, "near_atoms_angstrom": {"O250": [0.65, 0.08, -1.15], "Si167": [1.27, 0.84, 0.08], "O239": [1.13, 0.07, 1.5], "O210": [-1.5, -1.62, -0.17], "O204": [0.56, 2.25, 0.43], "O191": [-2.03, 0.41, 1.5], "Si161": [-1.93, -1.2, 1.29], "Si163": [0.63, -0.83, 2.7], "O208": [-0.73, -1.63, 2.29], "Si166": [0.58, -0.1, -2.88], "O202": [-0.85, -0.97, -2.65], "Si175": [-1.99, -1.49, -1.72], "O212": [2.83, 1.13, -0.1], "Si179": [-0.7, 3.21, 0.45], "O201": [-1.53, 2.96, -0.89], "O219": [0.01, 1.38, -3.29], "O190": [2.29, 0.06, -2.9], "O221": [-3.35, -0.62, -1.64], "O194": [0.89, -3.82, 1.25], "O213": [-2.39, -2.99, -2.15], "O225": [-3.64, -0.6, -4.32], "Si180": [-2.97, 0.04, -5.52], "O245": [-4.28, 0.98, -6.37], "Ga56": [-4.5, 1.49, -8.2], "O144": [4.35, 0.95, -8.42], "O135": [-3.38, 0.4, -9.09], "O142": [-4.06, 3.27, -8.42], "Ga47": [3.31, 2.06, -9.77], "Ga46": [-5.04, 4.28, -9.77], "O102": [4.99, 2.65, -10.65], "Ga41": [-4.47, 1.59, -11.69]}}, "change of HSE06's formation energy in a cell of twice the area, eV": -0.18}], "to_add_to_HSE06's_formation_energies_eV": {"with O from amorphous SiO₂ that is in equilibrium with the element Si": 4.29}, "charges_tried_and_not_held": {"HSE06": {"+1": "the charge or a change of bonds went elsewhere in the stack"}, "r²SCAN": {"+1": "the charge or a change of bonds went elsewhere in the stack"}}, "agreement_of_the_functionals": {"formation_energies_of_one_sign": "3 of 3"}, "run_times": ["r²SCAN relaxation in our DFT code (249 atoms): 51 s on 16 vCPUs (AMD EPYC).", "search of the defect's forms with the learned potential PET-MAD, 2 runs (250 atoms): 385 to 716 s each on 16 vCPUs (AMD EPYC).", "r²SCAN single point with a search for lower states in our DFT code (249 atoms): 101 s on 16 vCPUs (AMD EPYC).", "r²SCAN rough single points on the proposed forms in our DFT code, 8 runs (250 atoms): 43 to 162 s each on 16 vCPUs (AMD EPYC 9755, Intel Xeon 6975P-C).", "r²SCAN relaxation in our DFT code, 21 runs (249 to 250 atoms): 11 to 34 s each on one H100.", "relaxations with a learned potential, and not DFT, 5 runs (250 atoms): 6 to 14 s each on one shared H100.", "r²SCAN single point with a search for lower states in our DFT code, 5 runs (250 atoms): 12 to 16 s each on one H100.", "HSE06 relaxation in our DFT code (249 atoms): 293 s on 16 vCPUs (AMD EPYC).", "HSE06 single point with a search for lower states in our DFT code (249 atoms): 37 s on one H200.", "HSE06 relaxation in our DFT code, 8 runs (250 to 499 atoms): 16 to 120 s each on one H100.", "HSE06 single point with a search for lower states in our DFT code, 5 runs (250 atoms): 35 to 344 s each on one H100.", "HISS single point with a search for lower states in our DFT code, 4 runs (249 to 250 atoms): 49 to 61 s each on one H100.", "TASK single point with a search for lower states in our DFT code, 3 runs (250 atoms): 12 to 14 s each on one H100.", "TASK single point with a search for lower states in our DFT code (249 atoms): 143 s on 16 vCPUs (AMD EPYC).", "HSE06 relaxation in our DFT code (498 atoms): 26 s on one H200."]}